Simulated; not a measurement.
{"formula": "Na2IrAgH6", "space_group": "P-3m1", "property": "effective masses", "method": {"name": "r²SCAN without spin–orbit coupling or phonons, as the bare bands' conductivity masses, averaged over each edge's carriers at 300 K", "program": "The DFT code and BoltzTraP2 26.3.1", "known_error": "We have no test on the edges of a gap that may lie between d levels, whose masses depend strongly on the functional."}, "notes": ["A carrier's mass is the harmonic mean over directions.", "The distance to the next band is the least at one k-point, among the states within 0.1 eV of the edge.", "Spin–orbit coupling on its heavy atoms can change the masses markedly.", "Spin–orbit coupling splits a degenerate valence top, and can make the holes' density-of-states mass lighter.", "The remaining notes are on the crystal's structure and ground state.", "The gap in r²SCAN is typically 20 to 30% too narrow, by our tests.", "With spin–orbit coupling a gap in r²SCAN is usually too narrow, so it needn't be nearer the real one than the gap without."], "structure": {"cell": {"a": 5.18, "c": 5.387}, "sites": [["Na", "2d", "1/3", "2/3", 0.155], ["Ir", "1a", 0, 0, 0], ["Ag", "1b", 0, 0, 0.5], ["H", "6i", 0.154, 0.846, 0.8245]], "relaxed_in": "r²SCAN", "starting_structure": "a calculated one from the Alexandria database"}, "values": {"electron_mass_mₑ": 0.53, "electron_masses_by_direction_mₑ": {"in the ab plane": 0.54, "along c": 0.49}, "electron_density_of_states_mass_mₑ": 1.2, "effective_density_of_conduction_states_at_300_K_per_cm3": 3.1e+19, "conduction_bottom_at": "L", "distance_to_the_next_conduction_band_eV": 1.62, "hole_mass_mₑ": 1.5, "hole_masses_by_direction_mₑ": {"in the ab plane": 2.2, "along c": 0.88}, "hole_density_of_states_mass_mₑ": 2.6, "effective_density_of_valence_states_at_300_K_per_cm3": 1.1e+20, "valence_top_at": "A", "distance_to_the_next_valence_band_eV": 0.0}, "ground_state": {"method": "r²SCAN", "program": "dft", "energy_above_hull_meV_per_atom": 47, "magnetic_order": "none"}, "notes_on_the_results": {"notes": ["Two bands meet at the valence top, to within 5 meV."]}, "run_times": {"this_property": ["r²SCAN single point with band energies, 2 runs (10 atoms, 5×5×5 k-mesh): 4 s (bands at 53 k-points) and 8 s (bands at 62 k-points) on 4 vCPUs.", "r²SCAN single point with band energies, 4 runs (10 atoms, 5×5×5 k-mesh): from 4 s to 7 s (both of those: bands at 320 k-points) on 16 vCPUs (Intel Xeon), summing to 21 s.", "BoltzTraP2, band interpolation and Boltzmann transport (10 atoms, 3 bands, 531 irreducible k-points): 24 s on 4 vCPUs (Intel Xeon).", "Together these used 8.0 vCPU-minutes."]}}